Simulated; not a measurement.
{"formula": "Sr6Y2Ga4O15", "space_group": "C2", "property": "point defect", "of": {"defect": "Sr vacancy", "site": ["Sr", "2a", 0, 0, 0]}, "method": {"name": "r²SCAN supercell at one k-point, searched from several starting structures in PBEsol, corrected for its size, and set against HSE06's band edges", "program": "VASP 6.6.1, with our DFT code for the band edges and the permittivity, and pydefect 0.10.1 for the correction"}, "notes": ["Only the nearest neighbours are listed, so longer bonds may be left out.", "The remaining notes are on the crystal's structure and ground state.", "The gap in r²SCAN is typically 20 to 30% too narrow, by our tests."], "caution": "Some of these results are doubtful; see the notes after them.", "structure": {"cell": {"a": 17.705, "b": 5.808, "c": 7.825, "beta": 90.61}, "sites": [["Sr", "2a", 0, 0, 0], ["Sr", "2b", 0, 0.9406, 0.5], ["Sr", "4c", 0.1581, 0.5839, 0.97], ["Sr", "4c", 0.1764, 0.562, 0.503], ["Y", "4c", 0.1569, 0.0553, 0.2458], ["Ga", "4c", 0.0124, 0.51, 0.2348], ["Ga", "4c", 0.1898, 0.0695, 0.7585], ["O", "2a", 0, 0.5402, 0], ["O", "4c", 0.0404, 0.2116, 0.2696], ["O", "4c", 0.0738, 0.6372, 0.6862], ["O", "4c", 0.0919, 0.718, 0.2659], ["O", "4c", 0.1356, 0.0378, 0.9558], ["O", "4c", 0.1631, 0.0563, 0.5302], ["O", "4c", 0.2331, 0.3515, 0.2222], ["O", "4c", 0.2378, 0.3517, 0.7705]], "relaxed_in": "r²SCAN", "starting_structure": "a guess, made by putting other elements into another crystal's structure, and relaxing or resizing it with learned potentials"}, "values": {"stable_charges": null, "transition_levels": null, "formation_energy_with_fermi_level_at_valence_band_top_eV": null, "formation_energy_with_fermi_level_in_mid_gap_eV": null}, "ground_state": {"method": "r²SCAN", "program": "our DFT code", "energy_above_hull_meV_per_atom": 0, "magnetic_order": "none"}, "notes_on_the_results": {"notes": ["Charges from +2 to −2 were calculated, in a supercell of 81 atoms whose images lie 9.7 Å apart. There, at one mean-value k-point, away from Γ, VASP relaxed 24 defect structures with PBEsol, and then, with r²SCAN, the best at each charge that the defect held. A relaxation stops, often at its first step in the second functional, once it is predicted to gain under 4 meV more in the first or 8 meV in the second, and that gain is counted. One that runs out of steps may have up to 50 meV left. The size correction (after Kumagai and Oba) uses a static permittivity of 14 to 26 by axis. Of three sites it is on the one that is lowest at a charge of −2, by 0.10 and 0.99 eV in PBEsol. Its other charges were started only there, and on another site its levels may differ. Of the four sites that Sr has, only three were calculated.", "The band edges are HSE06's, by our DFT code, 5.2 eV apart. Aligned by the mean electrostatic potential, HSE06's valence-band top lies 0.77 eV below r²SCAN's, and its conduction-band bottom 0.23 eV above r²SCAN's, whose gap is 4.23 eV with the supercell's settings. Unless it is said below, a deep level stays put while those edges move, so its depth changes by that edge's shift.", "The defect's levels aren't settled, since at a charge of +2 the whole cell rearranged. Started from the same rearrangement, the perfect supercell gains nothing that matters in PBEsol, so the rearrangement is the defect's own, and reaches too far for this cell.", "The study goes on without counting those runs of the defect, so none of the numbers below is settled. As the Fermi level rises through the gap, the defect's charge goes from +1 to −1, then −2. (+1/−1) isn't settled: at a charge of 0, a further hole may well be held like the one before it, but this method can't show by how much. The charge of +1 may not be stable at all, since the state at a charge of 0 may lie lower. (−1/−2) lies 1.42 eV above the valence-band top and 3.81 eV below the conduction-band bottom: its hole traps itself on a single O (one with 1 Ga and 3 Sr neighbours). That comes from the closed shell's own orbital, counted from the band edge, which avoids the self-interaction that spreads such a carrier. This level moves with that edge, so HSE06's shift is no part of its depth.", "At a charge of −2, its 5 nearest O (at first 2.44 to 2.67 Å away) move by up to 0.6 Å outwards. At a charge of +1, with one unpaired electron and 82% of the atoms' spin on two O, one O atom nearby moves 1.4 Å, and then has 1 O at 1.36 Å, while 4 other O atoms move 0.7 to 1.3 Å. At a charge of −1 the defect has the trapped hole. 82% of its orbital is on one O. The O's bond to Ga, of 1.82 Å, lengthens by 0.07 Å, and its 3 bonds to Sr, of 2.38 to 2.68 Å, change by between −0.01 and +0.64 Å. The O moves 0.38 Å relative to those neighbours.", "Formation energy, not settled: 0.86 eV with the Fermi level in mid-gap (3.90 eV at the valence-band top and −4.37 eV at the conduction-band bottom), under the conditions of growth that favour the defect most, with a chemical potential, counted from the element at 0 K, of −4.94 eV for Sr, in equilibrium with O₂ gas at 1000 K and 1 bar, solid Y₂O₃ from the Materials Project and solid Sr₃Ga₄O₉ from the Materials Project. Under the conditions that favour it least, it costs 2.80 eV more. Where the energy is below zero, the defect would form until it had moved the Fermi level.", "At a charge of −1 the defect can capture an electron from the conduction-band bottom, which frees 3.81 eV. Its luminescence isn't settled, since its levels aren't, so these numbers are only for information. The atoms then move, by 7.9 amu^½ Å in mass-weighted distance, and give 1.36 eV to phonons, so the emission peaks at 2.45 eV. Of that relaxation, 0.45 eV is the correction for the cell's size, mostly for the ions' polarisation beyond it. The motion and its forces are only those within the cell. By the forces that set off that motion, the phonons' mean energy is 44 meV, and so the Huang–Rhys factor is 31. That makes the band 0.58 eV wide at half its height in the cold, and 0.69 eV at 300 K. The two states' parabolas cross 1.1 eV up, which is the classical barrier to capture without light. Any error in HSE06's gap passes into these energies.", "At a charge of +2 at least one starting structure didn't settle, or rearranged the whole cell, and is left out. At a charge of 0 or above, the vacancy's holes can bond the anions around it in many ways. So further starting structures brought those anions together, or moved one towards the empty site. The most promising new structures, if any, were also relaxed in r²SCAN, and count where it finds them clearly lower. A still lower one isn't ruled out.", "These further numbers aren't settled. A state at a charge of +2 isn't counted, since the whole cell rearranged. If it is counted, then by r²SCAN's own states, at +2, +1, 0 and −2, without the trapped one, (+2/−2) lies 1.01 eV above the valence-band top."], "on_the_method": {"known_error": "This sort of defect wasn't checked systematically, but donors' levels deeper than 0.1 eV were 0.4 eV from measured ones on average, and anion vacancies' 0.6 eV; formation energies were 0.5 eV off for Schottky and Frenkel pairs, nearly all in halides, and a like calculation of neutral oxygen vacancies was 0.8 eV off."}}, "run_times": {"this_property": ["Our DFT code, r²SCAN single point (27 atoms, 24 k-points): 29 s on 4 vCPUs (AMD EPYC).", "Our DFT code, HSE06 single point with band energies (27 atoms, 15 k-points, bands at 2 k-points): 1.8 min on 16 vCPUs (AMD EPYC).", "Our DFT code, r²SCAN single point with band energies (27 atoms, 50 k-points, bands at 4 k-points): 13 s on 16 vCPUs (AMD EPYC).", "Our DFT code, r²SCAN DFPT Γ-point phonons, permittivity and Born charges with their ground state (27 atoms, 24 k-points, further k-points of its own for the field's response): 2.1 min on 16 vCPUs (AMD EPYC).", "pydefect, finite-size charge corrections, 28 runs: 2 to 6 s each on 4 vCPUs, summing to 76 s.", "Its runs, timed or not, include those on the perfect crystal, and any on an element, but not those behind its hull of competing phases."]}}